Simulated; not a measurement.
{"formula": "CsAuS3", "space_group": "C2/c", "property": "effective masses", "method": {"name": "r²SCAN+rVV10 without spin–orbit coupling or phonons, as the bare bands' conductivity masses, averaged over each edge's carriers at 300 K", "program": "The DFT code and BoltzTraP2 26.3.1", "known_error": "In our tests against HSE06 with spin–orbit coupling, r²SCAN's mean masses were 8% off for the electrons of 12 semiconductors and 13% off for the holes of nine, which were mostly too light."}, "notes": ["A carrier's mass is the harmonic mean over directions.", "The distance to the next band is the least at one k-point, among the states within 0.1 eV of the edge.", "Spin–orbit coupling on its heavy atoms can change the masses markedly.", "Coordinates of k are in the reciprocal axes of the conventional cell.", "The remaining notes are on the crystal's structure and ground state.", "The gap in r²SCAN+rVV10 is typically 20 to 30% too narrow, by our tests."], "values": {"electron_mass_mₑ": 0.91, "electron_masses_by_direction_mₑ": {"at 7° from a": 0.74, "at 7° from the normal to the ab plane": 0.87, "along b": 1.3}, "electron_density_of_states_mass_mₑ": 1.1, "effective_density_of_conduction_states_at_300_K_per_cm3": 3e+19, "conduction_bottom_at": "zone-boundary point k = (0, 1, 0)", "distance_to_the_next_conduction_band_eV": 0.09, "hole_mass_mₑ": 2.3, "hole_masses_by_direction_mₑ": {"at 2° from the normal to the bc plane": 1.4, "at 2° from c": 2.8, "along b": 4.2}, "hole_density_of_states_mass_mₑ": 8.3, "effective_density_of_valence_states_at_300_K_per_cm3": 6e+20, "valence_top_at": "near k = (0.58, 0, −0.57)", "distance_to_the_next_valence_band_eV": 0.0}, "structure": {"cell": {"a": 6.199, "b": 13.442, "c": 7.346, "beta": 113.18}, "sites": [["Cs", "4e", 0, 0.1466, 0.25], ["Au", "4e", 0, 0.4197, 0.25], ["S", "4e", 0, 0.814, 0.25], ["S", "8f", 0.2289, 0.4072, 0.07]], "relaxed_in": "r²SCAN+rVV10", "starting_structure": "a calculated one, made by putting other elements into a structure from the Materials Project or the Crystallography Open Database and relaxing it with the learned potential PET-OMat"}, "ground_state": {"method": "r²SCAN+rVV10", "program": "dft", "energy_above_hull_meV_per_atom": 0, "magnetic_order": "none"}, "run_times": {"this_property": ["r²SCAN+rVV10 single point with band energies, 5 runs (10 atoms, 36 k-points): from 8 s (bands at 77 k-points) to 39 s (bands at 295 k-points) on 16 vCPUs (Intel Xeon), summing to 91 s.", "r²SCAN+rVV10 single point with band energies (10 atoms, 36 k-points, bands at 1 k-point): 14 s on 4 vCPUs (Intel Xeon).", "BoltzTraP2, band interpolation and Boltzmann transport (10 atoms, 4 bands, 598 irreducible k-points): 5 s on 4 vCPUs (AMD EPYC).", "Together these used 26 vCPU-minutes."]}}